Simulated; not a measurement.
{"formula": "SrGa2As2O7", "space_group": "R32", "property": "point defect", "of": {"defect": "Er on Sr's site"}, "method": {"name": "HSE06 supercell at one k-point, with the atoms held where r²SCAN left them after a search in PBEsol, and corrected for its size, with the 4f electrons of Er held in the core, as many as Er³⁺ has", "program": "VASP 6.6.1, with our DFT code for the band gap and the permittivities, and pydefect 0.10.1 for the correction", "known_error": "This sort of defect wasn't checked systematically, but donors' levels deeper than 0.1 eV were 0.3 eV from measured ones on average, and anion vacancies' 0.5 eV; any level at which the 4f shell of Er gains or loses an electron is missing, and so is any charge that needs one."}, "notes": ["Charges from +1 to −1 were calculated, in a supercell of 48 atoms whose images lie 10.1 Å apart. There, at one mean-value k-point, away from Γ, VASP relaxed eleven defect structures with PBEsol, and then, with r²SCAN, the best at each charge that the defect held. A relaxation stops, often at its first step in the second functional, once it is predicted to gain under 4 meV more in the first or 8 meV in the second, and that gain is counted. One that runs out of steps may have up to 50 meV left. The size correction (after Kumagai and Oba) uses a static permittivity of 5.5 to 11.3 by axis.", "The 4f electrons of Er are held in the core, so any band edge, level or trapping that they would bring is left out.", "Only the nearest neighbours are listed, so longer bonds may be left out.", "The remaining notes are on the crystal's structure and ground state.", "The gap in r²SCAN is typically 20 to 30% too narrow, by our tests."], "caution": "Some of these results are doubtful; see the notes after them.", "structure": {"cell": {"a": 5.26, "c": 24.33}, "sites": [["Sr", "3a", 0, 0, 0], ["Ga", "6c", 0, 0, 0.4275], ["As", "6c", 0, 0, 0.231], ["O", "3b", 0, 0, 0.5], ["O", "18f", 0.0209, 0.4006, 0.9353]], "relaxed_in": "r²SCAN", "starting_structure": "a calculated one from the Open Quantum Materials Database"}, "values": {"host_band_gap_eV": 5.38, "stable_charges": [1, 0, -1], "transition_levels": [{"charges": "+1/0", "above_valence_band_eV": 3.86, "below_conduction_band_eV": 1.52}, {"charges": "0/-1", "above_valence_band_eV": 4.09, "below_conduction_band_eV": 1.29}]}, "ground_state": {"method": "r²SCAN", "program": "our DFT code", "energy_above_hull_meV_per_atom": 10, "magnetic_order": "none"}, "notes_on_the_results": {"notes": ["The perfect crystal gains by a distortion that a defect or a carrier set off in another calculation, so it is probably unstable at 0 K, and these numbers are for the undistorted form.", "VASP then ran HSE06 on three of the defect's structures and on the perfect cell, with the atoms held. Those are the states that were stable in r²SCAN or might become so, and the hybrid hasn't tested any other charge. The valence-band top is the perfect cell's highest level, moved by r²SCAN's step from its k-point to the true top, and the gap of 5.4 eV is HSE06's by our DFT code.", "As the Fermi level rises through the gap, the defect's charge goes from +1 to 0, then −1. (+1/0) lies 3.86 eV above the valence-band top and 1.52 eV below the conduction-band bottom. (0/−1) lies 4.09 eV above the valence-band top and 1.29 eV below the conduction-band bottom.", "Counting from the valence-band top, the study from r²SCAN's energies, in the same gap, has (+1/0) at 3.07 eV; (0/−1) unsettled at 4.59 eV. That study's energy at a charge of 0 isn't plain r²SCAN's, whose self-interaction tends to spread a carrier. The trapped electron's energy is taken from its orbital, as calculated in the same structure without that carrier.", "At a charge of +1, it has 6 O at 2.38 to 2.43 Å, where Sr had 6 O at 2.59 Å. At a charge of 0, with one unpaired electron and 65% of the atoms' spin on one As, it has 6 O at 2.01 to 2.63 Å, where Sr had 6 O at 2.59 Å. At a charge of −1, it has 6 O at 2.01 to 2.60 Å, where Sr had 6 O at 2.59 Å, and one O atom has moved 1.0 Å towards the defect's site.", "With self-interaction taken out, the study in r²SCAN traps an electron 2.31 eV from the conduction-band bottom, at a charge of 0. Methods can differ by half an eV or more on such a carrier, even on one structure.", "The charge 0 is stable by only 0.11 eV, which is within this method's error, so it may not be stable at all. In the study in r²SCAN, the last electron at a charge of −1 is bound hardly more deeply, if at all, than one that traps itself in the perfect crystal, which gains 0.95 eV with its self-interaction avoided. So it may belong or pass to the host, and that charge may not be stable. HSE06 often makes so wide a gap too narrow, by a few tenths of an eV or, in the widest, by over 2 eV, so levels may lie further from one edge or both than is given, and one just inside the true gap may be missed."]}, "run_times": {"this_property": ["Our DFT code, r²SCAN single point (12 atoms, 49 k-points): 8 s on 4 vCPUs (AMD EPYC).", "Our DFT code, HSE06 single point with band energies (12 atoms, 36 k-points, bands at 2 k-points): 37 s on 16 vCPUs (AMD EPYC).", "Our DFT code, r²SCAN single point with band energies (12 atoms, 108 k-points, bands at 4 k-points): 11 s on 4 vCPUs (AMD EPYC).", "Our DFT code, r²SCAN DFPT Γ-point phonons, permittivity and Born charges with their ground state (12 atoms, 49 k-points, further k-points of its own for the field's response): 16 s on 16 vCPUs (AMD EPYC).", "pydefect, finite-size charge corrections, 18 runs: 2 to 4 s each on 4 vCPUs (AMD EPYC), summing to 57 s.", "Its runs, timed or not, include those on the perfect crystal, and the semilocal search for the defect's structures."]}}